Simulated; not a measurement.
{"series": "Rh(hfac)* (hfac is hexafluoroacetylacetonate, C5HO2F6), on the clean faces of conductors", "what_changes": "the face", "about": "These values are gathered from the members' own records, and the series may have further members that aren't given here. A pair of members is compared in the methods that have both. The methods disagree on it if two put it in opposite orders, each by more than any stated margin, and it's otherwise too close to tell if one is within that margin. Signs are counted likewise. A percentage is null where the mean size is within the margin. Agreement between methods doesn't show that they're right.", "quantities": [{"quantity": "the energy of Rh(solid) + 2 H2O(g) + 5 CH4(g) + 6 HF(g) → Rh(hfac)* + 14.5 H2(g), in eV", "methods_and_checks": ["Plane-wave PAW DFT. rev-vdW-DF2 made the structures and vibrations, from starts that learned potentials proposed, and r²SCAN+rVV10, optB88-vdW and RPBE are single points on those structures. optB88-vdW is close kin to rev-vdW-DF2, so their agreement shows little, and RPBE has no dispersion, so it binds large fragments too weakly. A star marks what is adsorbed. Each fragment is alone in its cell on a clean face, where a film that grows is crowded and rough. Energies are electronic, with no zero-point energy unless they say so. Against 9 binding energies of H, O and small molecules on Ru, Rh and Ir, derived from measurements, the mean absolute error was 0.33 eV (29% of the mean size) in rev-vdW-DF2, 0.49 (43%) in r²SCAN+rVV10, 0.33 (29%) in optB88-vdW and 0.29 (25%) in RPBE. In rev-vdW-DF2, all of them were too strong. RPBE's error is mostly that of NH₃ and two alkanes, which it binds too weakly or not at all. In rev-vdW-DF2, 7 differences between them of over 0.2 eV (0.61 on average) were 25% off, and 100% had the right sign. So rev-vdW-DF2 missed our pass mark (0.2 eV and 25%, with differences under 50% off and 85% right in sign). Trends between faces are barely tested. No measured case had a halogen, a precursor or a large ligand, or was on Mo or a compound. In all 26 whole reactions that were checked against tabulated enthalpies (of metal halides, carbonyls and RuO₄), all four methods put the way from the gaseous precursor to the film too far uphill, by a mean 1.6 to 1.9 eV a molecule (47% to 57% of the mean size). Their spread doesn't show this error, and how it's shared among the steps is unknown."], "members": [{"member": "Rh(100)", "rev-vdW-DF2": 8.76, "r²SCAN+rVV10": 8.95, "optB88-vdW": 8.39, "RPBE": 12.12}, {"member": "Rh(111)", "rev-vdW-DF2": 9.75, "r²SCAN+rVV10": 10.1, "optB88-vdW": 9.31, "RPBE": 13.01}, {"member": "Rh(211)", "rev-vdW-DF2": 8.38, "r²SCAN+rVV10": 8.67, "optB88-vdW": 8.01, "RPBE": 11.47}], "agreement": {"margin": 0.05, "all methods but RPBE": {"on_each_member's_sign": {"agree": 3, "disagree": 0}, "on_each_pair's_order": {"agree": 3, "disagree": 0}}, "all methods": {"on_each_member's_sign": {"agree": 3, "disagree": 0}, "on_each_pair's_order": {"agree": 3, "disagree": 0}}, "r²SCAN+rVV10 against rev-vdW-DF2": {"on_each_member's_sign": {"agree": 3, "disagree": 0}, "on_each_pair's_order": {"agree": 3, "disagree": 0}, "mean_difference": 0.277, "mean_absolute_difference_as_percent_of_the_mean_size": 3.1, "mean_absolute_difference_in_changes_between_members_as_percent_of_their_mean_size": 11.7}, "optB88-vdW against rev-vdW-DF2": {"on_each_member's_sign": {"agree": 3, "disagree": 0}, "on_each_pair's_order": {"agree": 3, "disagree": 0}, "mean_difference": -0.393, "mean_absolute_difference_as_percent_of_the_mean_size": 4.4, "mean_absolute_difference_in_changes_between_members_as_percent_of_their_mean_size": 5.1}, "RPBE against rev-vdW-DF2": {"on_each_member's_sign": {"agree": 3, "disagree": 0}, "on_each_pair's_order": {"agree": 3, "disagree": 0}, "mean_difference": 3.24, "mean_absolute_difference_as_percent_of_the_mean_size": 36.1, "mean_absolute_difference_in_changes_between_members_as_percent_of_their_mean_size": 19.7}}}]}